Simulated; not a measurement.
{"formula": "Zr2TiGa2", "space_group": "Immm", "property": "electric field gradients and quadrupole couplings", "method": {"name": "r²SCAN", "program": "dft", "known_error": "In our tests on 74 crystals, none a known magnet or with a U, 83 quadrupole couplings lay typically 10% from the measured ones, but small ones can be far off, and in four salts with nearly degenerate d orbitals Fe's Mössbauer splittings were mostly 1.6 to 3 times too large."}, "notes": ["The gradients are for atoms at rest. Vzz is the tensor's principal value of largest size. A coupling is the size of eQVzz/h, for the isotope's tabulated quadrupole moment Q (Stone, IAEA, INDC(NDS)-0833, 2021).", "The gradients are those of the magnetic state, whose order, uneven filling of the orbitals or slight distortion can give a site a gradient or an asymmetry that the structure's symmetry forbids. Where it makes a site's atoms differ, the largest is given. An NQR line leaves out the hyperfine field of that order, which would split it."], "caution": "Some of these results are doubtful; see the notes after them.", "values": {"sites": {"Zr": {"Vzz_1e21_V_per_m2": -4.47, "asymmetry": 0.96, "isotope": "91Zr", "quadrupole_coupling_size_MHz": 19.0, "highest_NQR_line_MHz": 5.07}, "Ti": {"Vzz_1e21_V_per_m2": -1.62, "asymmetry": 0.61, "isotope": "49Ti", "quadrupole_coupling_size_MHz": 9.65, "highest_NQR_line_MHz": 1.99}, "Ga": {"Vzz_1e21_V_per_m2": 2.1, "asymmetry": 0.78, "Vzz_axis": "along b (towards a neighbouring Ga)", "isotope": "69Ga", "quadrupole_coupling_size_MHz": 8.66, "highest_NQR_line_MHz": 4.75}}}, "structure": {"cell": {"a": 3.896, "b": 5.849, "c": 8.367}, "sites": [["Zr", "4i", 0, 0, 0.2892], ["Ti", "2b", 0, 0.5, 0.5], ["Ga", "4g", 0, 0.2887, 0]], "relaxed_in": "r²SCAN", "starting_structure": "a calculated one from the Alexandria database"}, "ground_state": {"method": "r²SCAN", "program": "dft", "energy_above_hull_meV_per_atom": 68, "magnetic_order": "antiferromagnetic", "kind_of_order_is_decided_in_this_method": false}, "notes_on_the_results": {"notes": ["By Löwdin's projections, Ga's p orbital along the axis of Vzz holds 0.81 electrons, and the two across it 0.95 each on average. These counts move charge from anions to cations, so they compare only between sites with like neighbours, and to about 0.03 electron. In our tests an imbalance of under 0.2 electron followed the gradient poorly.", "At Zr and Ti, a coarser mesh of k-points may change the gradient by up to a quarter, or by 0.04 × 10²¹ V/m² where it is small.", "Where the asymmetry is near 1, Vzz's sign and axis say little.", "The remaining notes are on the crystal's structure and ground state.", "Another structure of this formula, one from Alexandria in space group P4/mbm, lies 64 meV per atom below the crystal.", "The magnetic order is undecided, since the lowest states are too close to rank with confidence. Only some starts reach its moments, and DFT often gives such a metal moments that the real one lacks, so this one's may not be real."]}, "run_times": {"this_property": ["r²SCAN single point with electric field gradients, 2 runs (10 atoms, spin-polarised): 75 s (960 k-points) and 1.9 min (2,100 k-points) on 16 vCPUs (Intel Xeon).", "r²SCAN single point (10 atoms, 432 k-points, spin-polarised): 38 s on 16 vCPUs (Intel Xeon).", "Together these used 61 vCPU-minutes."]}}